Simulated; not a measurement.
{"formula": "LaAu9Zn3", "space_group": "C2/m", "property": "electric field gradients and quadrupole couplings", "method": {"name": "r²SCAN", "program": "dft", "known_error": "These runs use's own PAW data, which differ from the ground state's."}, "notes": ["The gradients are for atoms at rest. Vzz is the tensor's principal value of largest size. A coupling is the size of eQVzz/h, for the isotope's tabulated quadrupole moment Q (Stone, IAEA, INDC(NDS)-0833, 2021). A site's number counts its element's sites in the structure's order.", "Spin–orbit coupling is left out, which can move the gradients at and beside Au. In our tests it moved some heavy elements' by next to nothing, and Bi's in Bi₂Se₃ by over half."], "caution": "Some of these results are doubtful; see the notes after them.", "structure": {"cell": {"a": 5.346, "b": 13.407, "c": 6.94, "beta": 108.33}, "sites": [["La", "2a", 0, 0, 0], ["Au", "2c", 0, 0, 0.5], ["Au", "8j", 0.0793, 0.3907, 0.215], ["Au", "8j", 0.1358, 0.178, 0.3315], ["Zn", "2d", 0, 0.5, 0.5], ["Zn", "4e", 0.25, 0.25, 0]], "relaxed_in": "r²SCAN", "starting_structure": "a calculated one from the Alexandria database"}, "values": {"sites": {"La": {"Vzz_1e21_V_per_m2": -1.45, "asymmetry": 0.54, "isotope": "139La", "quadrupole_coupling_size_MHz": 7.25, "highest_NQR_line_MHz": 1.51}, "Au1": {"Vzz_1e21_V_per_m2": 15.9, "asymmetry": 0.1, "Vzz_axis": "at 56° to its shortest bond (to Zn)", "isotope": "197Au", "quadrupole_coupling_size_MHz": 211, "highest_NQR_line_MHz": 106}, "Au2": {"Vzz_1e21_V_per_m2": -10.3, "asymmetry": 0.21, "Vzz_axis": "at 32° to its shortest bond (to Zn)", "isotope": "197Au", "quadrupole_coupling_size_MHz": 136, "highest_NQR_line_MHz": 68.7}, "Au3": {"Vzz_1e21_V_per_m2": 11.5, "asymmetry": 0.72, "Vzz_axis": "towards a neighbouring Au", "isotope": "197Au", "quadrupole_coupling_size_MHz": 152, "highest_NQR_line_MHz": 82.4}, "Zn1": {"Vzz_1e21_V_per_m2": -6.0, "asymmetry": 0.03, "isotope": "67Zn", "quadrupole_coupling_size_MHz": 17.7, "highest_NQR_line_MHz": 5.31}, "Zn2": {"Vzz_1e21_V_per_m2": 2.4, "asymmetry": 0.49, "isotope": "67Zn", "quadrupole_coupling_size_MHz": 7.07, "highest_NQR_line_MHz": 2.04}}}, "ground_state": {"method": "r²SCAN", "program": "dft", "energy_above_hull_meV_per_atom": 0, "magnetic_order": "none"}, "notes_on_the_results": {"notes": ["By Löwdin's projections in the DFT code, Au1's d orbitals hold 9.75 electrons, and dxy + dx²−y² − (dxz + dyz)/2 − dz² is 0.00, with z along the axis of Vzz; Au2's d orbitals hold 9.74 electrons, and dxy + dx²−y² − (dxz + dyz)/2 − dz² is +0.01, with z along the axis of Vzz; Au3's d orbitals hold 9.77 electrons, and dxy + dx²−y² − (dxz + dyz)/2 − dz² is +0.02, with z along the axis of Vzz. These counts move charge from anions to cations, so they compare only between sites with like neighbours, and to about 0.03 electron. A positive imbalance makes Vzz more positive, but uneven p orbitals, which aren't counted, often outweigh it.", "The gradient at Au1, Au2 and Au3 is less sure than the known error says. Those of linear gold(I) were 11 to 38% too small, and those of square-planar gold(III) up to 1.9 mm/s off, most of all where the measured one is near zero.", "At La, Zn1 and Zn2, a coarser mesh of k-points may change the gradient by up to a quarter, or by 0.04 × 10²¹ V/m² where it is small."]}, "run_times": {"this_property": ["r²SCAN single point with electric field gradients (13 atoms, 864 k-points): 1.7 min on 16 vCPUs (Intel Xeon).", "r²SCAN single point with electric field gradients on a coarser k-mesh as a check (13 atoms, 420 k-points): 1.7 min on 4 vCPUs (Intel Xeon).", "r²SCAN single point (13 atoms, 420 k-points): 39 s on 16 vCPUs (AMD EPYC).", "Together these used 44 vCPU-minutes."]}}